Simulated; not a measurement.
{"formula": "NaTl2PaS4", "space_group": "P2/m", "property": "effective masses", "method": {"name": "r²SCAN+rVV10 without spin–orbit coupling or phonons, as the bare bands' conductivity masses, averaged over each edge's carriers at 300 K", "program": "The DFT code and BoltzTraP2 26.3.1", "known_error": "We have no test on f bands, whose masses depend strongly on the functional."}, "notes": ["A carrier's mass is the harmonic mean over directions.", "The distance to the next band is the least at one k-point, among the states within 0.1 eV of the edge.", "In reality an actinide's 5f bands are much changed by spin–orbit coupling and by correlation, which are left out, so the figures for any edge that is made of them are only a rough guide.", "Coordinates of k are in the reciprocal axes of the conventional cell.", "The remaining notes are on the crystal's structure and ground state.", "Few compounds of Pa have been made, so a missing competing phase is likelier than usual.", "Without spin–orbit coupling, a narrow gap in r²SCAN+rVV10 of a compound of Sb, Te, Hg or Tl can be too wide as well as too narrow.", "With spin–orbit coupling a gap in r²SCAN+rVV10 is usually too narrow, so it needn't be nearer the real one than the gap without."], "caution": "Some of these results are doubtful; see the notes after them.", "structure": {"cell": {"a": 6.864, "b": 4.091, "c": 7.724, "beta": 107.11}, "sites": [["Na", "1a", 0, 0, 0], ["Tl", "1f", 0, 0.5, 0.5], ["Tl", "1g", 0.5, 0, 0.5], ["Pa", "1e", 0.5, 0.5, 0], ["S", "2m", 0.2835, 0, 0.8014], ["S", "2n", 0.2661, 0.5, 0.2029]], "relaxed_in": "r²SCAN+rVV10", "starting_structure": "a calculated one from the Alexandria database"}, "values": {"electron_mass_mₑ": 2.8, "electron_masses_by_direction_mₑ": {"at 3° from [101]": 1.5, "along b": 3.8, "at 11° from [10−1]": 7.6}, "electron_density_of_states_mass_mₑ": 4.0, "effective_density_of_conduction_states_at_300_K_per_cm3": 2e+20, "conduction_bottom_at": "zone-boundary point k = (0.5, 0.5, −0.5)", "distance_to_the_next_conduction_band_eV": 0.08, "hole_mass_mₑ": 0.76, "hole_masses_by_direction_mₑ": {"at 4° from the normal to the ab plane": 0.36, "along b": 1.2, "at 4° from a": 2.6}, "hole_density_of_states_mass_mₑ": 1.0, "effective_density_of_valence_states_at_300_K_per_cm3": 2.6e+19, "valence_top_at": "zone-boundary point k = (0, 0, 0.5)", "distance_to_the_next_valence_band_eV": 0.71}, "ground_state": {"method": "r²SCAN+rVV10", "program": "dft", "energy_above_hull_meV_per_atom": 0, "magnetic_order": "none"}, "notes_on_the_results": {"notes": ["HSE06 puts the conduction bottom near k = (0.5, 0.33, −0.5), so the electrons' masses may differ from these."]}, "run_times": {"this_property": ["r²SCAN+rVV10 single point with band energies, 2 runs (8 atoms, 50 k-points): 5 s (bands at 1 k-point) and 8 s (bands at 75 k-points) on 4 vCPUs (AMD EPYC).", "r²SCAN+rVV10 single point with band energies, 4 runs (8 atoms, 50 k-points): from 6 s (bands at 258 k-points) to 10 s (bands at 320 k-points) on 16 vCPUs (AMD EPYC), summing to 31 s.", "BoltzTraP2, band interpolation and Boltzmann transport (8 atoms, 4 bands, 586 irreducible k-points): 9 s on 4 vCPUs (AMD EPYC).", "Together these used 9.7 vCPU-minutes."]}}